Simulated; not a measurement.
{"formula": "C14H10Cl2Cu2N4", "space_group": "P2_1/c", "property": "band gap", "method": {"name": "HSE06, without phonons or spin–orbit coupling, but for the values that name the coupling", "program": "dft", "known_error": "In our tests on 80 compounds of Cu or Ag, HSE06 missed the measured gap by 0.35 eV on average, and was usually too narrow."}, "notes": ["HSE06's band edges were sought on its k-mesh, at points where the ground state's bands lie at or near their edges, and where its own levels pointed to a narrower gap. So a place that symmetry doesn't fix is usually taken from those bands, and is only rough.", "Coordinates of k are in the reciprocal axes of the conventional cell.", "The remaining notes are on the crystal's structure and ground state.", "r²SCAN binds monovalent Cu in halides too weakly against divalent Cu and the metal, by 0.3 to 0.5 eV for each Cu atom in our tests against measurement. So it makes the real CuCl, CuBr and CuI unstable, and halides with less Cu too stable."], "caution": "The crystal's structure or ground state is in some doubt; see the notes after the results.", "values": {"band_gap_eV": 1.71, "gap_type": "indirect", "valence_top_at": "zone-boundary point k = (0.5, 0, 0)", "conduction_bottom_at": "near k = (0.52, 0, −0.47)", "least_direct_gap_eV": 1.75, "least_direct_gap_at": "near k = (0.52, 0, −0.47)", "band_gap_with_spin_orbit_eV": 1.69}, "structure": {"cell": {"a": 6.924, "b": 17.883, "c": 6.531, "beta": 122.28}, "sites": [["Cu", "4e", 0.217, 0.2346, 0.1232], ["C", "4e", 0.0318, 0.6008, 0.633], ["C", "4e", 0.1014, 0.6459, 0.0533], ["C", "4e", 0.1684, 0.5567, 0.8327], ["C", "4e", 0.2113, 0.5799, 0.0571], ["C", "4e", 0.3596, 0.5395, 0.2829], ["C", "4e", 0.4016, 0.037, 0.7801], ["C", "4e", 0.4615, 0.5761, 0.5073], ["N", "4e", 0.0676, 0.1641, 0.8595], ["N", "4e", -0.035, 0.6854, 0.8546], ["H", "4e", -0.0009, 0.5869, 0.4556], ["H", "4e", 0.1194, 0.6689, 0.2163], ["H", "4e", 0.2481, -0.0073, 0.3138], ["H", "4e", 0.3245, 0.0678, 0.6113], ["H", "4e", 0.441, 0.6359, 0.5183], ["Cl", "4e", 0.4539, 0.2006, 0.5195]], "relaxed_in": "r²SCAN+rVV10", "starting_structure": "a measured one from the Crystallography Open Database"}, "ground_state": {"method": "r²SCAN+rVV10", "program": "dft", "energy_above_hull_meV_per_atom": 289, "band_gap_eV": 0.84, "magnetic_order": "none"}, "notes_on_the_results": {"notes": ["The gap with spin–orbit coupling is HSE06's, less the 0.02 eV that the coupling takes from the gap in r²SCAN on this structure.", "The remaining notes are on the crystal's structure and ground state.", "The crystal's relaxation moved far from the starting structure.", "Its volume ends 6% smaller than in the measured structure from which it began. The calculation leaves out thermal and zero-point expansion."]}, "run_times": {"this_property": ["HSE06 single point with band energies (64 atoms, 16 k-points, bands at 7 k-points): 53 s on 32 vCPUs (AMD EPYC).", "r²SCAN single point, 2 runs (64 atoms): 13 s (16 k-points) and 23 s (72 k-points) on 16 vCPUs (AMD EPYC).", "r²SCAN single point with band energies, 4 runs (64 atoms, 48 k-points): from 25 s (bands at 21 k-points) to 49 s (bands at 101 k-points) on 16 vCPUs (AMD EPYC), summing to 2.3 min.", "r²SCAN+SOC single point with band energies (64 atoms, 24 k-points, with a search for the band edges over many further k-points): 44 s on 16 vCPUs (AMD EPYC).", "Together these used 87 vCPU-minutes.", "Of these, the runs added for a study of the band edges with spin–orbit coupling (methods run: r²SCAN, r²SCAN+SOC) used 59 vCPU-minutes.", "A calculation may also rest on runs that weren't added for it."]}}